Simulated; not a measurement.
{"formula": "BaPtSeO6", "space_group": "P312", "property": "effective masses", "method": {"name": "r²SCAN without spin–orbit coupling or phonons, as the bare bands' conductivity masses, averaged over each edge's carriers at 300 K", "program": "The DFT code and BoltzTraP2 26.3.1"}, "notes": ["A carrier's mass is the harmonic mean over directions.", "The distance to the next band is the least at one k-point, among the states within 0.1 eV of the edge.", "Spin–orbit coupling on its heavy atoms can change the masses markedly.", "Coordinates of k are in the reciprocal axes of the conventional cell.", "The remaining notes are on the crystal's structure and ground state.", "In our tests on compounds of Rh, Ir, Pd, Pt or Au with oxygen or a halogen, the gap in r²SCAN was typically 30 to 50% narrower than HSE06's, which may itself be too wide.", "With spin–orbit coupling a gap in r²SCAN is usually too narrow, so it needn't be nearer the real one than the gap without."], "caution": "Some of these results are doubtful; see the notes after them.", "values": {"electron_mass_mₑ": 1.3, "electron_masses_by_direction_mₑ": {"in the ab plane": 1.1, "along c": 2.3}, "electron_density_of_states_mass_mₑ": 2.0, "effective_density_of_conduction_states_at_300_K_per_cm3": 7.2e+19, "conduction_bottom_at": "near k = (0.34, 0.33, 0.14)", "distance_to_the_next_conduction_band_eV": 0.7, "hole_mass_mₑ": 10, "hole_masses_by_direction_mₑ": {"in the ab plane": 13, "along c": 7.4}, "hole_density_of_states_mass_mₑ": 16, "effective_density_of_valence_states_at_300_K_per_cm3": 1.7e+21, "valence_top_at": "M", "distance_to_the_next_valence_band_eV": 0.13}, "structure": {"cell": {"a": 5.087, "c": 5.807}, "sites": [["Ba", "1a", 0, 0, 0], ["Pt", "1d", "1/3", "2/3", 0.5], ["Se", "1f", "2/3", "1/3", 0.5], ["O", "6l", 0.3854, 0.027, 0.679]], "relaxed_in": "r²SCAN", "starting_structure": "a calculated one from the Alexandria database"}, "ground_state": {"method": "r²SCAN", "program": "dft", "energy_above_hull_meV_per_atom": 122, "magnetic_order": "none"}, "notes_on_the_results": {"notes": ["HSE06 puts the valence top near k = (0.34, 0.33, 0.1), so the holes' masses may differ from these."], "on_the_method": {"known_error": "We have no test on bands as narrow as its holes', whose masses depend strongly on the functional, and whose real carriers often hop as small polarons."}}, "run_times": {"this_property": ["r²SCAN single point with band energies, 3 runs (9 atoms, 81 k-points): from 9 s (bands at 1 k-point) to 15 s (bands at 50 k-points) on 4 vCPUs (AMD EPYC), summing to 38 s.", "r²SCAN single point with band energies, 3 runs (9 atoms, 81 k-points): from 16 s (bands at 245 k-points) to 19 s (bands at 320 k-points) on 16 vCPUs (AMD EPYC), summing to 51 s.", "BoltzTraP2, band interpolation and Boltzmann transport (9 atoms, 4 bands, 314 irreducible k-points): 8 s on 4 vCPUs (AMD EPYC).", "Together these used 17 vCPU-minutes."]}}